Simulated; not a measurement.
{"formula": "Cs2Er2HfTe6", "space_group": "C2/m", "property": "refractive index and optical absorption", "method": {"name": "r²SCAN+rVV10 by independent particles, moved to HSE06's gap, without excitons, local fields, phonons or spin–orbit coupling", "program": "our DFT code", "known_error": "We have no test with 4f electrons held in the core, and in our tests on 54 other crystals with direct gaps over 1.2 eV, it missed the refractive index measured below the gap by 3% on average."}, "notes": ["If p, d or f levels of Te form a band edge, spin–orbit coupling mixes them, which can brighten a weak or forbidden transition, though not one that parity forbids, and can shrink the spread between polarisations. The 4f electrons of Er are held in the core, so every transition from or to them is missing, and the real crystal can absorb light below these onsets.", "The onsets share the error of HSE06's gap. In our tests on six semiconductors with 4f electrons in the core, HSE06's gap was narrower than the measured one, mostly an edge of absorption, by 0.35 eV on average and by up to 0.6.", "The remaining notes are on the crystal's structure and ground state.", "Er is calculated as trivalent, with its 4f electrons held in the core, so their moment and levels are left out. Its PAW file is pslibrary's, regenerated with an added f projector that was set by agreement with VASP.", "Without spin–orbit coupling, a narrow gap in r²SCAN+rVV10 of a compound of Sb, Te, Hg or Tl can be too wide as well as too narrow.", "With spin–orbit coupling a gap in r²SCAN+rVV10 is usually too narrow, so it needn't be nearer the real one than the gap without.", "The ground state's values with spin–orbit coupling are our DFT code's without it, plus the changes that VASP finds in r²SCAN, since our DFT code can't add it with our PAW files that hold 4f electrons in the core."], "caution": "Some of these results are doubtful; see the notes after them.", "structure": {"cell": {"a": 7.432, "b": 12.858, "c": 9.41, "beta": 106.06}, "sites": [["Cs", "4g", 0, 0.1709, 0], ["Er", "4h", 0, 0.332, 0.5], ["Hf", "2c", 0, 0, 0.5], ["Te", "4i", 0.2566, 0, 0.3142], ["Te", "8j", 0.2272, 0.1581, 0.6879]], "relaxed_in": "r²SCAN+rVV10", "starting_structure": "a calculated one from the Alexandria database"}, "values": {"refractive_index_at_long_wavelengths": 2.6, "electronic_permittivity": 6.78, "refractive_index_at_589_nm": 3.23, "refractive_index_at_589_nm_by_polarisation": {"perpendicular to the ab plane": 2.69, "along a": 3.44, "along b": 3.5}, "birefringence_at_long_wavelengths": 0.269, "birefringence_at_589_nm": 0.808, "abbe_number": null, "onset_of_direct_absorption_at_1_per_μm_eV": 2.14, "onset_above_band_gap_eV": 0.7, "onset_of_direct_absorption_at_10_per_μm_eV": 2.32, "direct_absorption_at_589_nm_per_μm": 0.74, "efficiency_of_an_ideal_solar_cell_0.5_μm_thick_by_direct_absorption_percent": 12.7}, "ground_state": {"method": "r²SCAN+rVV10", "program": "our DFT code", "energy_above_hull_meV_per_atom": 8, "magnetic_order_without_4f_moments": "none"}, "notes_on_the_results": {"notes": ["Every transition is moved up by 0.44 eV, which makes the least direct gap 2.01 eV, as in HSE06. The band gap in HSE06 is 1.43 eV, and without phonons nothing is absorbed between the two.", "The transition across r²SCAN+rVV10's least direct gap, at Γ, is weak: its Kane energy 2|p|²/m is 0.56 eV, as a mean over polarisations. That is summed over the 2 transitions within about 0.03 eV of the lowest. The first transition at that point whose mean Kane energy is 1 eV or more lies 0.26 eV higher.", "Some polarisation reaches 1 per μm at 2.07 eV, and at 2.51 eV all of them do, a spread of 0.44 eV. The first polarisation lies along b and the last perpendicular to the ab plane, 90° apart.", "Up to 9 eV, the mean ε₂, smoothed by 0.1 eV, has peaks of 10 at 2.8 eV, 5.0 at 3.9 eV, 8.9 at 5.4 eV and 7.4 at 6.2 eV.", "Light of 589 nm lies above the direct gap, so the index there is the real part of a complex one, which we haven't tested and which can change fast with the wavelength. The mean index rises by 0.7482 from 656 to 486 nm, for an Abbe number of 3.0, which doesn't count, since the crystal absorbs at or near those wavelengths.", "Sunlight (AM1.5G) offers 31.5 mA/cm² above the band gap of 1.43 eV, of which a film 500 nm thick on a mirror, with no reflection at its front, absorbs 12.4 by direct transitions. With only the radiative loss of a perfect absorber with that gap, a film's efficiency would be 12.7%. With so indirect a gap a real film also absorbs with a phonon's help, as silicon does, and could be far more efficient.", "Spin–orbit coupling, which is left out, narrows the least direct gap by an estimated 0.37 eV, and may move the onsets by as much. The absorption at 589 nm could then be much stronger. A solar cell's efficiency could be far from this one.", "The remaining notes are on the crystal's structure and ground state.", "The ground state's band edges weren't searched for again with spin–orbit coupling, so its gap with that may be too wide."]}, "run_times": {"this_property": ["Our DFT code, HSE06 single point with band energies (11 atoms, 45 k-points, bands at 7 k-points): 4.5 min on 32 vCPUs (Intel Xeon).", "Our DFT code, r²SCAN+rVV10 single point with independent-particle optics (11 atoms, 45 k-points, 169 bands, k·p interpolation between the k-points): 3.7 min on 4 vCPUs (Intel Xeon).", "Our DFT code, r²SCAN+rVV10 single point with independent-particle optics (11 atoms, 45 k-points, 1 k-point for the optics, 39 empty bands): 81 s on 4 vCPUs (Intel Xeon).", "Together these used 2.8 vCPU-hours."]}}